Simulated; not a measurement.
{"formula": "Mg3Se2S", "space_group": "Immm", "property": "Seebeck coefficient against doping and temperature", "of": {"carriers": "electrons"}, "method": {"name": "Boltzmann equation at a constant relaxation time, on r²SCAN's bands with spin–orbit coupling", "program": "The DFT code and BoltzTraP2 26.3.1", "known_error": "In our only tests with gaps over 1 eV in r²SCAN, on three oxides and TiCoSb, whose gaps reach 2.2 eV, it fell short of all 14 measured coefficients, typically by a third."}, "notes": ["BoltzTraP2 interpolated the bands from 305 k-points that symmetry leaves distinct, and misses further points near the edges by about 1 meV.", "Each mass is that of one parabolic band with as many electrons and the same conductivity or Seebeck coefficient.", "The values without an axis are for grains of all orientations side by side.", "While one sign of carrier conducts, the coefficient depends on how the relaxation time changes with energy, and not on its length. The second set of values has scattering in proportion to the density of states, which in doped crystals missed measurements by more, nearly always falling short, and sometimes had the wrong sign.", "The highest power factor is sought among the dopings of 10¹⁷ to 10²¹ per cm³ that give the coefficient the carriers' own sign, and leave the Fermi level within 0.5 eV of the gap.", "Doping only moves the Fermi level in the static crystal's bands, which is crude at 10²¹ per cm³. Phonon drag and polarons are left out, and whether the crystal can be so doped or so heated isn't calculated.", "The remaining notes are on the crystal's structure and ground state.", "The gap in r²SCAN is typically 20 to 30% too narrow, by our tests."], "values": {"net_doping_per_cm3": [1e+18, 1e+19, 1e+20, 1e+21], "seebeck_coefficient_microvolt_per_K": {"300 K": [-445, -251, -91, -23], "600 K": [-536, -339, -157, -44], "900 K": [-590, -392, -203, -64]}, "seebeck_coefficient_with_scattering_by_density_of_states_microvolt_per_K": {"300 K": [-392, -204, -62, -11], "600 K": [-486, -290, -116, -22], "900 K": [-538, -342, -157, -34]}, "seebeck_coefficient_by_axis_microvolt_per_K": {"a": {"300 K": [-446, -252, -91, -23], "600 K": [-536, -340, -157, -46], "900 K": [-590, -393, -204, -68]}, "b": {"300 K": [-443, -250, -91, -22], "600 K": [-535, -338, -156, -45], "900 K": [-589, -392, -203, -66]}, "c": {"300 K": [-446, -252, -92, -22], "600 K": [-536, -340, -157, -41], "900 K": [-590, -393, -204, -58]}}, "conductivity_over_relaxation_time_1e18_per_ohm_m_s": {"300 K": [0.086, 0.86, 8.4, 72], "600 K": [0.084, 0.84, 8.2, 71], "900 K": [0.081, 0.81, 8.0, 70]}, "conductivity_over_relaxation_time_by_axis_1e18_per_ohm_m_s": {"a": {"300 K": [0.086, 0.85, 8.3, 71], "600 K": [0.083, 0.83, 8.2, 71], "900 K": [0.081, 0.81, 7.9, 71]}, "b": {"300 K": [0.089, 0.88, 8.4, 72], "600 K": [0.085, 0.85, 8.2, 72], "900 K": [0.082, 0.82, 8.0, 71]}, "c": {"300 K": [0.085, 0.85, 8.3, 73], "600 K": [0.083, 0.83, 8.1, 72], "900 K": [0.081, 0.81, 7.9, 69]}}, "fermi_level_above_the_conduction_band_bottom_eV": {"300 K": [-0.07, 0.0, 0.11, 0.48], "600 K": [-0.19, -0.07, 0.09, 0.47], "900 K": [-0.34, -0.15, 0.05, 0.46]}, "conductivity_mass_in_electron_masses": {"300 K": [0.33, 0.33, 0.34, 0.39], "600 K": [0.34, 0.34, 0.34, 0.39], "900 K": [0.35, 0.35, 0.35, 0.4]}, "seebeck_mass_in_electron_masses": {"300 K": [0.69, 0.69, 0.7, 0.75], "600 K": [0.69, 0.7, 0.7, 0.74], "900 K": [0.7, 0.7, 0.71, 0.73]}, "highest_power_factor_over_relaxation_time_1e10_W_per_m_K2_s": {"300 K": 7.4, "600 K": 20, "900 K": 37}, "doping_at_that_power_factor_per_cm3": {"300 K": 5e+19, "600 K": 1e+20, "900 K": 3e+20}, "seebeck_coefficient_at_that_power_factor_microvolt_per_K": {"300 K": -132, "600 K": -134, "900 K": -133}, "gap_of_these_bands_eV": 2.6}, "structure": {"cell": {"a": 3.803, "b": 5.39, "c": 11.43}, "sites": [["Mg", "2a", 0, 0, 0], ["Mg", "4i", 0, 0, 0.3417], ["Se", "4j", 0.5, 0, 0.1672], ["S", "2d", 0.5, 0, 0.5]], "relaxed_in": "r²SCAN", "starting_structure": "a calculated one from the Alexandria database"}, "ground_state": {"method": "r²SCAN", "program": "dft", "energy_above_hull_meV_per_atom": 18, "magnetic_order": "none"}, "notes_on_the_results": {"notes": ["The bands have a gap of 2.60 eV, against a gap of 2.68 eV without spin–orbit coupling.", "Within 0.3 eV of their bottom, the conduction bands have minima at the zone-boundary point k = (0.5, 0, 0.5) (2 valleys) and at the zone-boundary point k = (0, 0, 1) (one valley, 0.01 eV higher). Here k is in the reciprocal axes of the conventional cell. Valleys with a barrier of under 15 meV between them count as one."]}, "run_times": {"this_property": ["r²SCAN+SOC single point with band energies, 3 runs (6 atoms, 72 k-points): from 10 s (bands at 65 k-points) to 14 s (bands at 146 k-points) on 16 vCPUs (AMD EPYC), summing to 35 s.", "BoltzTraP2, band interpolation and Boltzmann transport (6 atoms, 6 bands, 305 irreducible k-points): 5 s on 4 vCPUs (AMD EPYC).", "BoltzTraP2, band interpolation and search for valleys (6 atoms, 6 bands, 305 irreducible k-points): 4 s on 4 vCPUs (AMD EPYC).", "Together these used 9.9 vCPU-minutes."]}}